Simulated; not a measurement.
{"formula": "TaSe3", "space_group": "P2_1/m", "property": "Seebeck coefficient against doping and temperature", "of": {"carriers": "holes"}, "method": {"name": "Boltzmann equation at a constant relaxation time, on r²SCAN's bands with spin–orbit coupling and without rVV10", "program": "The DFT code and BoltzTraP2 26.3.1", "known_error": "In our tests on six undoped semimetals at 300 K, it had the wrong sign in four, and missed the measured coefficients by 9 to 177 μV/K. In later tests with the DFT code on ScAs and WSi₂, whose bands overlap by over 1 eV, it had the right signs, and missed their small coefficients by up to 7 μV/K. In our tests on 18 doped crystals with gaps under 1 eV in r²SCAN, it missed 76 measured coefficients by 24 μV/K in the median, and nine in ten by under 100. Our checks add no k-points between the lines that a note describes, so a value can occasionally be off by several times what they show, above all where many bands cross near an edge, as in a supercell."}, "notes": ["Each mass is that of one parabolic band with as many holes and the same conductivity or Seebeck coefficient. Those are of the holes alone, and count the undoped crystal's own among them.", "The values without an axis are for grains of all orientations side by side. In so low a symmetry the axes are the conductivity's principal ones, which are found anew at each doping and temperature.", "While one sign of carrier conducts, the coefficient depends on how the relaxation time changes with energy, and not on its length. The second set of values has scattering in proportion to the density of states, which in doped crystals missed measurements by more, nearly always falling short, and sometimes had the wrong sign. Among undoped semimetals it had the measured sign in CoSi, NbP, NbAs, TaAs and ScAs, but on r²SCAN's bands not in Fe₂VAl.", "Doping only moves the Fermi level in the static crystal's bands, which is crude at 10²¹ per cm³. Phonon drag and polarons are left out, and whether the crystal can be so doped or so heated isn't calculated."], "caution": "Some of these results are doubtful; see the notes after them.", "values": {"net_doping_per_cm3": [1e+18, 1e+19, 1e+20, 1e+21], "seebeck_coefficient_microvolt_per_K": {"300 K": [32, 33, 45, 35], "600 K": [26, 27, 35, 49], "900 K": [17, 18, 24, 50]}, "seebeck_coefficient_with_scattering_by_density_of_states_microvolt_per_K": {"300 K": [-50, -49, -32, 29], "600 K": [-72, -72, -66, -1], "900 K": [-75, -75, -74, -37]}, "seebeck_coefficient_by_axis_microvolt_per_K": {"best conducting": {"300 K": [24, 25, 34, 20], "600 K": [11, 12, 19, 33], "900 K": [-1, 0, 5, 37]}, "second": {"300 K": [34, 40, 90, 68], "600 K": [64, 68, 95, 90], "900 K": [69, 71, 88, 93]}, "third": {"300 K": [62, 59, 33, 14], "600 K": [28, 26, 10, 7], "900 K": [13, 12, 0, -10]}}, "conductivity_over_relaxation_time_1e18_per_ohm_m_s": {"300 K": [13, 13, 14, 28], "600 K": [17, 17, 17, 26], "900 K": [19, 19, 20, 25]}, "conductivity_over_relaxation_time_by_axis_1e18_per_ohm_m_s": {"best conducting": {"300 K": [26, 26, 27, 46], "600 K": [31, 31, 31, 41], "900 K": [36, 36, 36, 41]}, "second": {"300 K": [7.5, 7.6, 8.4, 28], "600 K": [11, 11, 12, 27], "900 K": [13, 13, 14, 25]}, "third": {"300 K": [6.0, 6.1, 6.6, 10], "600 K": [8.1, 8.1, 8.3, 9.3], "900 K": [9.2, 9.3, 9.3, 9.1]}}, "undoped_seebeck_coefficient_microvolt_per_K": {"300 K": 32, "600 K": 26, "900 K": 17}, "undoped_seebeck_coefficient_with_scattering_by_density_of_states_microvolt_per_K": {"300 K": -50, "600 K": -72, "900 K": -75}, "undoped_seebeck_coefficient_by_axis_microvolt_per_K": {"best conducting": {"300 K": 24, "600 K": 11, "900 K": -1}, "second": {"300 K": 33, "600 K": 64, "900 K": 68}, "third": {"300 K": 62, "600 K": 28, "900 K": 13}}, "undoped_conductivity_over_relaxation_time_1e18_per_ohm_m_s": {"300 K": 13, "600 K": 17, "900 K": 19}, "undoped_conductivity_over_relaxation_time_by_axis_1e18_per_ohm_m_s": {"best conducting": {"300 K": 26, "600 K": 31, "900 K": 36}, "second": {"300 K": 7.5, "600 K": 11, "900 K": 13}, "third": {"300 K": 6.0, "600 K": 8.1, "900 K": 9.2}}, "undoped_carriers_of_each_sign_per_cm3": {"300 K": 1.5e+20, "600 K": 2.6e+20, "900 K": 3.6e+20}, "fermi_level_below_the_valence_band_top_eV": {"300 K": [0.04, 0.05, 0.06, 0.15], "600 K": [0.02, 0.03, 0.04, 0.14], "900 K": [0.0, 0.0, 0.02, 0.13]}, "conductivity_mass_in_electron_masses": {"300 K": [0.65, 0.65, 0.68, 1.0], "600 K": [0.92, 0.92, 0.94, 1.2], "900 K": [1.2, 1.2, 1.2, 1.5]}, "seebeck_mass_in_electron_masses": {"300 K": [2.1, 2.1, 2.1, 1.4], "600 K": [1.8, 1.8, 1.7, 1.3], "900 K": [1.5, 1.5, 1.5, 1.3]}, "highest_power_factor_over_relaxation_time_1e10_W_per_m_K2_s": {"300 K": 6.8, "600 K": 6.7, "900 K": 6.2}, "doping_at_that_power_factor_per_cm3": {"300 K": 5e+20, "600 K": 7e+20, "900 K": 1e+21}, "seebeck_coefficient_at_that_power_factor_microvolt_per_K": {"300 K": 57, "600 K": 54, "900 K": 50}, "overlap_of_these_bands_eV": 0.09}, "structure": {"cell": {"a": 9.895, "b": 3.51, "c": 10.503, "beta": 106.57}, "sites": [["Ta", "2e", 0.048, 0.25, 0.3288], ["Ta", "2e", 0.3746, 0.25, 0.8072], ["Se", "2e", 0.119, 0.25, 0.601], ["Se", "2e", 0.4253, 0.25, 0.0852], ["Se", "2e", 0.5795, 0.25, 0.3632], ["Se", "2e", 0.7425, 0.25, 0.6132], ["Se", "2e", 0.798, 0.25, 0.1319], ["Se", "2e", 0.9218, 0.25, 0.8447]], "relaxed_in": "r²SCAN+rVV10", "starting_structure": "a calculated one from the Materials Project"}, "ground_state": {"method": "r²SCAN+rVV10", "program": "dft", "energy_above_hull_meV_per_atom": 0, "magnetic_order": "none"}, "notes_on_the_results": {"notes": ["The undoped crystal's own electrons and holes change the coefficient by 10 μV/K or more up to 10²⁰ per cm³ at 300 K, up to 10²¹ at 600 K and up to 10²¹ at 900 K, and the second set's often at heavier doping and lower temperature too. Those values hang on the overlap, and on giving electrons and holes the same relaxation time. r²SCAN can close a real gap. HSE06 gives these bands no gap.", "The bands have an overlap of 0.09 eV, against an overlap of 0.17 eV without spin–orbit coupling. A narrow gap or an overlap can change much with the method, and these results with it.", "Within 0.3 eV of their top, the valence bands have maxima at Γ (one valley), at a point near k = (0.35, 0.13, −0.14) (4 valleys, 0.03 eV lower), at the zone-boundary point k = (0, 0, 0.5) (one valley, 0.24 eV lower) and at a point near k = (0.5, 0.05, 0) (2 valleys, 0.27 eV lower). Here k is in the reciprocal axes of the conventional cell. Valleys with a barrier of under 15 meV between them count as one. Where two bands cross, the interpolation can make the crossing look like a valley.", "The sums count the calculated bands' states within 1.2 eV of the band edges, with BoltzTraP2's limit on the Fermi function's argument (fd._FD_XMAX) set to 60. For the second set, our script finds the mean squared velocity at each energy in bins of 0.005 meV, on up to eight randomly shifted k-meshes.", "BoltzTraP2 interpolated the bands from 1,178 k-points that symmetry leaves distinct, and misses further points near the edges by about 1 meV. The crystal's lattice planes lie up to 10.1 Å apart, so each k-point near a band edge was put on a line of 12 across the zone, at right angles to those planes. As a check, the sums were repeated with lines of half as many, and with a Fourier series that is smoother from one line to the next, and on a coarser mesh of the interpolated bands, each time with other random shifts. That changes the given tables of Seebeck coefficients and conductivities by 2% or less, with a coefficient's size taken as at least 86 μV/K and at most 500.", "If the real crystal has a gap, even HSE06 may leave it too narrow or closed, since the structure was relaxed without one, which can move the bonds that set it.", "The undoped values hang on the overlap, and the coefficient above all on the assumption that electrons and holes have the same relaxation time. At 300, 600 and 900 K the two sets disagree even in its sign, so the bands alone don't settle it.", "The highest power factor is sought among the dopings of 10¹⁷ to 10²¹ per cm³ that give the coefficient the carriers' own sign, and leave the Fermi level within 0.5 eV of the overlap. At 900 K it is still rising at one of those limits. At 300, 600 and 900 K its coefficient is under 100 μV/K in size, so the carriers' own conduction of heat would leave a poor thermoelectric.", "The remaining notes are on the crystal's structure and ground state.", "The ground state's bands, in r²SCAN+rVV10, touch or overlap only slightly, and that functional can close a real gap."]}, "run_times": {"this_property": ["r²SCAN single point (16 atoms, 36 k-points): 15 s on 4 vCPUs (AMD EPYC).", "r²SCAN single point (16 atoms, 264 k-points): 16 s on 16 vCPUs (AMD EPYC).", "r²SCAN single point with band energies, 3 runs (16 atoms, 140 k-points): from 10 s (bands at 30 k-points) to 53 s (bands at 187 k-points) on 16 vCPUs, summing to 78 s.", "r²SCAN+SOC single point with band energies, 10 runs (16 atoms, 144 k-points): from 53 s (bands at 35 k-points) to 4.1 min (bands at 151 k-points) on 16 vCPUs, summing to 22 min.", "BoltzTraP2, band interpolation and Boltzmann transport, 4 runs (16 atoms, 14 bands): from 25 s to 70 s (both of those: 1,178 irreducible k-points) on 4 vCPUs (AMD EPYC), summing to 3.1 min.", "BoltzTraP2, band interpolation and search for valleys (16 atoms, 14 bands, 429 irreducible k-points): 10 s on 4 vCPUs (Intel Xeon).", "Together these used 6.6 vCPU-hours."]}}